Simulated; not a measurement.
{"formula": "CdSbS2Br", "space_group": "C2/m", "property": "Seebeck coefficient against doping and temperature", "of": {"carriers": "holes"}, "method": {"name": "Boltzmann equation at a constant relaxation time, on r²SCAN's bands with spin–orbit coupling", "program": "The DFT code and BoltzTraP2 26.3.1", "known_error": "In our only tests with gaps over 1 eV in r²SCAN, on three oxides and TiCoSb, whose gaps reach 2.2 eV, it fell short of all 14 measured coefficients, typically by a third. Our checks add no k-points between the lines that a note describes, so a value can occasionally be off by several times what they show, above all where many bands cross near an edge, as in a supercell."}, "notes": ["Each mass is that of one parabolic band with as many holes and the same conductivity or Seebeck coefficient.", "The values without an axis are for grains of all orientations side by side. In so low a symmetry the axes are the conductivity's principal ones, which are found anew at each doping and temperature.", "While one sign of carrier conducts, the coefficient depends on how the relaxation time changes with energy, and not on its length. The second set of values has scattering in proportion to the density of states, which in doped crystals missed measurements by more, nearly always falling short, and sometimes had the wrong sign.", "The highest power factor is sought among the dopings of 10¹⁷ to 10²¹ per cm³ that give the coefficient the carriers' own sign, and leave the Fermi level within 0.5 eV of the gap.", "Doping only moves the Fermi level in the static crystal's bands, which is crude at 10²¹ per cm³. Phonon drag and polarons are left out, and whether the crystal can be so doped or so heated isn't calculated.", "The remaining notes are on the crystal's structure and ground state.", "The gap in r²SCAN is typically 20 to 30% too narrow, by our tests."], "values": {"net_doping_per_cm3": [1e+18, 1e+19, 1e+20, 1e+21], "seebeck_coefficient_microvolt_per_K": {"300 K": [621, 424, 237, 76], "600 K": [709, 511, 314, 126], "900 K": [755, 557, 359, 169]}, "seebeck_coefficient_with_scattering_by_density_of_states_microvolt_per_K": {"300 K": [546, 349, 164, 50], "600 K": [651, 453, 260, 95], "900 K": [707, 509, 313, 132]}, "seebeck_coefficient_by_axis_microvolt_per_K": {"best conducting": {"300 K": [627, 429, 241, 79], "600 K": [713, 514, 318, 129], "900 K": [756, 558, 360, 169]}, "second": {"300 K": [609, 412, 226, 71], "600 K": [700, 502, 306, 122], "900 K": [749, 550, 353, 165]}, "third": {"300 K": [637, 441, 259, 73], "600 K": [717, 519, 321, 126], "900 K": [768, 570, 372, 184]}}, "conductivity_over_relaxation_time_1e18_per_ohm_m_s": {"300 K": [0.02, 0.2, 2.0, 17], "600 K": [0.017, 0.17, 1.6, 14], "900 K": [0.014, 0.14, 1.4, 12]}, "conductivity_over_relaxation_time_by_axis_1e18_per_ohm_m_s": {"best conducting": {"300 K": [0.036, 0.36, 3.5, 32], "600 K": [0.031, 0.31, 3.0, 27], "900 K": [0.026, 0.26, 2.6, 23]}, "second": {"300 K": [0.02, 0.2, 1.9, 15], "600 K": [0.016, 0.16, 1.5, 12], "900 K": [0.013, 0.13, 1.2, 11]}, "third": {"300 K": [0.004, 0.04, 0.4, 4.1], "600 K": [0.0037, 0.037, 0.37, 3.3], "900 K": [0.0033, 0.033, 0.32, 2.9]}}, "undoped_seebeck_coefficient_microvolt_per_K": {"900 K": -592}, "undoped_seebeck_coefficient_with_scattering_by_density_of_states_microvolt_per_K": {"900 K": -960}, "undoped_seebeck_coefficient_by_axis_microvolt_per_K": {"best conducting": {"900 K": -739}, "second": {"900 K": 530}, "third": {"900 K": -350}}, "undoped_conductivity_over_relaxation_time_1e18_per_ohm_m_s": {"900 K": 0.00019}, "undoped_conductivity_over_relaxation_time_by_axis_1e18_per_ohm_m_s": {"best conducting": {"900 K": 0.00048}, "second": {"900 K": 5.5e-05}, "third": {"900 K": 3.9e-05}}, "undoped_carriers_of_each_sign_per_cm3": {"900 K": 3100000000000000.0}, "fermi_level_below_the_valence_band_top_eV": {"300 K": [-0.12, -0.06, 0.01, 0.11], "600 K": [-0.3, -0.18, -0.06, 0.09], "900 K": [-0.51, -0.33, -0.15, 0.06]}, "conductivity_mass_in_electron_masses": {"300 K": [1.4, 1.4, 1.4, 1.7], "600 K": [1.7, 1.7, 1.7, 2.0], "900 K": [2.0, 2.0, 2.0, 2.3]}, "seebeck_mass_in_electron_masses": {"300 K": [2.7, 2.7, 2.8, 2.6], "600 K": [2.7, 2.7, 2.6, 2.4], "900 K": [2.5, 2.5, 2.5, 2.4]}, "highest_power_factor_over_relaxation_time_1e10_W_per_m_K2_s": {"300 K": 15, "600 K": 25, "900 K": 35}, "doping_at_that_power_factor_per_cm3": {"300 K": 4e+20, "600 K": 5e+20, "900 K": 9e+20}, "seebeck_coefficient_at_that_power_factor_microvolt_per_K": {"300 K": 141, "600 K": 175, "900 K": 175}, "gap_of_these_bands_eV": 1.82}, "structure": {"cell": {"a": 13.068, "b": 3.941, "c": 9.822, "beta": 91.62}, "sites": [["Cd", "2a", 0, 0, 0], ["Cd", "2c", 0, 0, 0.5], ["Sb", "4i", 0.2886, 0, 0.1847], ["S", "4i", 0.0839, 0, 0.7609], ["S", "4i", 0.3548, 0, 0.9505], ["Br", "4i", 0.3662, 0, 0.5741]], "relaxed_in": "r²SCAN", "starting_structure": "a measured one from the Crystallography Open Database"}, "ground_state": {"method": "r²SCAN", "program": "dft", "energy_above_hull_meV_per_atom": 0, "magnetic_order": "none"}, "notes_on_the_results": {"notes": ["The bands have a gap of 1.82 eV, against a gap of 1.86 eV without spin–orbit coupling.", "Within 0.3 eV of their top, the valence bands have maxima at the zone-boundary point k = (1, 0, 0) (one valley), at a point near k = (0, 0.23, 0) (2 valleys, 0.22 eV lower) and at a point near k = (0.64, 0.11, −0.31) (4 valleys, 0.26 eV lower). Here k is in the reciprocal axes of the conventional cell. Valleys with a barrier of under 15 meV between them count as one. Where two bands cross, the interpolation can make the crossing look like a valley.", "The sums count the calculated bands' states within 1.2 eV of the band edges, with BoltzTraP2's limit on the Fermi function's argument (fd._FD_XMAX) set to 60. For the second set, our script finds the mean squared velocity at each energy in bins of 0.005 meV, on up to eight randomly shifted k-meshes.", "BoltzTraP2 interpolated the bands from 1,627 k-points that symmetry leaves distinct, and misses further points near the edges by about 1 meV. The crystal's lattice planes lie up to 9.8 Å apart, so each k-point near a band edge was put on a line of 16 across the zone, at right angles to those planes. As a check, the sums were repeated with lines of half as many, and with a Fourier series that is smoother from one line to the next, each time with other random shifts. That changes the given tables of Seebeck coefficients and conductivities by 1% or less, with a coefficient's size taken as at least 86 μV/K and at most 500.", "The undoped values hang on the gap, and the coefficient above all on the assumption that electrons and holes have the same relaxation time. At 900 K they hold only for a perfect crystal, since a real one's defects can outnumber so few carriers. At 300 and 600 K so few carriers cross the gap that they aren't given."]}, "run_times": {"this_property": ["r²SCAN+SOC single point with band energies, 3 runs (10 atoms, 40 k-points): from 19 s (bands at 50 k-points) to 58 s (bands at 264 k-points) on 16 vCPUs (AMD EPYC), summing to 1.9 min.", "r²SCAN+SOC single point with band energies, 5 runs (10 atoms, 40 k-points): from 49 s to 2.5 min (both of those: bands at 233 k-points) on 16 vCPUs (Intel Xeon), summing to 9.3 min.", "BoltzTraP2, band interpolation and Boltzmann transport, 3 runs (10 atoms, 10 bands): from 11 s (821 irreducible k-points) to 22 s (1,627 irreducible k-points) on 4 vCPUs (Intel Xeon), summing to 51 s.", "BoltzTraP2, band interpolation and search for valleys (10 atoms, 10 bands, 467 irreducible k-points): 4 s on 4 vCPUs (AMD EPYC).", "Together these used 3.1 vCPU-hours."]}}